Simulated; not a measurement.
{"formula": "UP2S7", "space_group": "Fddd", "property": "surface energy and band edges", "of": {"face": "(1 1 1)", "termination": "half a plane of S, with half a plane of S at 0.30 Å and S at 0.85 Å beneath it as cut"}, "method": {"name": "r²SCAN+rVV10 on a slab", "program": "dft", "known_error": "Magnets with a gap are untested, and on ten faces of other crystals ionisation energies were on average 0.8 eV too low in r²SCAN and 0.4 eV off in HSE06, and up to 1.7 and 1.1 too low."}, "notes": ["The slab was started in the crystal's magnetic order, and no other was tried at the face.", "Its f electrons can settle in other orbitals than the crystal's, which isn't checked directly. In our tests that moved a metal's surface energy by about 0.1 J/m², and made an oxide's far too high.", "The moments are sizes, for each element's outermost atoms, however deep those lie. Each is within a sphere whose radius is about 0.4 of its atom's shortest bond, so a change in that bond at the face changes the value by that alone.", "The cut isn't flat, but goes round some atoms.", "The cut breaks 2.9 U–S (2.81 to 2.84 Å) bonds per nm², for the two new faces together.", "The slab's atoms weren't shaken in DFT, so any distortion that orders the orbitals at the face may have been missed. In our tests with a U on six faces whose ions have a choice of orbitals, shaking lowered two surface energies, by 12 and 23%.", "The slab is bare and stoichiometric. A learned potential (PET-OMat) chose its cut and starting positions, from which r²SCAN+rVV10 relaxed it, with its middle held. A reconstruction may have been missed.", "The remaining notes are on the crystal's structure and ground state.", "A partly filled 5f shell has several states in r²SCAN, and a calculation can end in one that is up to 0.1 eV per atom above the lowest, with another gap and another ranking of the magnetic orders.", "The ground state's moments on uranium are the spins alone, without the orbital moments that spin–orbit coupling brings. The real moments on uranium, and their order, may be quite different, or they may vanish.", "r²SCAN puts the filled 5f levels of uranium too high and the empty ones too low, so the real gap may be much wider than r²SCAN's.", "With spin–orbit coupling a gap in r²SCAN+rVV10 is usually too narrow, so it needn't be nearer the real one than the gap without.", "r²SCAN+rVV10 can choose the wrong magnetic order, or give one to a crystal that really has none."], "caution": "The crystal's structure or ground state is in some doubt; see the notes after the results.", "values": {"surface_energy_J_per_m2": 0.28, "ionisation_energy_eV": 6.12, "electron_affinity_eV": 5.44, "gap_at_face_eV": 0.69, "tensile_surface_stress_averaged_over_directions_N_per_m": 0.0, "outer_atoms_move_out_from_slab_middle_A": {"S": -0.22}, "moment_within_spheres_of_topmost_atoms_μB": {"U": 1.89}, "their_moment_within_spheres_in_the_crystal_μB": {"U": 1.9}}, "structure": {"origin_choice": 2, "cell": {"a": 8.973, "b": 15.101, "c": 30.355}, "sites": [["U", "16g", 0.125, 0.125, 0.0137], ["P", "32h", 0.1166, 0.3188, 0.0692], ["S", "16f", 0.125, 0.4027, 0.125], ["S", "32h", 0.0352, 0.2773, 0.4232], ["S", "32h", 0.0662, 0.0063, 0.9431], ["S", "32h", 0.0879, 0.3427, 0.73]], "relaxed_in": "r²SCAN+rVV10", "starting_structure": "a measured one from the Crystallography Open Database", "slab": {"atoms": 120, "thickness_A": 22.4, "surface_cell": {"a": 8.78, "b": 15.83, "gamma": 98.3}}}, "ground_state": {"method": "r²SCAN+rVV10", "program": "dft", "energy_above_hull_meV_per_atom": 0, "magnetic_order": "ferromagnetic", "kind_of_order_is_decided_in_this_method": false}, "notes_on_the_results": {"notes": ["A calculation of the band edges in HSE06 failed.", "The values leave out spin–orbit coupling, which takes the crystal's gap from 0.69 to 0.53 eV, and can move both band edges.", "Another cut of this face gives 0.41 J/m².", "The remaining notes are on the crystal's structure and ground state.", "The magnetic order is undecided, since the lowest states are too close to rank with confidence.", "The gap depends on the order: in r²SCAN+rVV10 and on the same k-points, another state, with opposed spins and no net moment, has a gap that is 0.07 eV wider.", "The ground state's band edges weren't searched for again with spin–orbit coupling, so its gap with that may be too wide."]}, "run_times": {"this_property": ["The learned potential PET-OMat, first guess at the structure, which DFT may not use (40 atoms): 9 s on 4 vCPUs (Intel Xeon).", "The learned potential PET-OMat, screening and relaxations of candidate slabs, 4 runs: from 1.9 min (at most 96 atoms, 1 face) to 17 min (at most 200 atoms, 9 faces) on 16 vCPUs, summing to 24 min.", "r²SCAN+rVV10 relaxation in a fixed cell, 12 runs (spin-polarised, cell with vacuum): from 1.8 min (40 atoms, 9 k-points, 8 steps) to 30 min (120 atoms, 6 k-points, 11 steps) on 16 vCPUs, summing to 1.9 h.", "r²SCAN+rVV10 single point, 21 runs (spin-polarised): from 42 s (40 atoms, 4 k-points, cell with vacuum) to 14 min (120 atoms, 8 k-points, cell with vacuum) on 16 vCPUs, summing to 71 min.", "r²SCAN+rVV10 single point with band energies, 7 runs (spin-polarised): from 16 s (40 atoms, 9 k-points, bands at 1 k-point) to 21 min (120 atoms, 8 k-points, bands at 17 k-points, cell with vacuum) on 16 vCPUs, summing to 53 min.", "HSE06 single point, with its SCF unconverged, 4 runs (spin-polarised): from 4.3 min (40 atoms, 9 k-points) to 36 min (80 atoms, 4 k-points, cell with vacuum) on 32 vCPUs (Intel Xeon), summing to 88 min.", "HSE06 single point, with its SCF unconverged (40 atoms, 4 k-points, spin-polarised, cell with vacuum): 7.3 min on 16 vCPUs (Intel Xeon).", "HSE06 single point, 3 runs (spin-polarised): from 11 min (40 atoms, 9 k-points) to 4.8 h (80 atoms, 2 k-points, cell with vacuum) on 32 vCPUs, summing to 5.2 h.", "HSE06 single point, 2 runs (40 atoms, 4 k-points, spin-polarised, cell with vacuum): 2.6 to 3.5 h each on 16 vCPUs (Intel Xeon).", "PBEsol+U single point, 2 runs (40 atoms, 3 k-points, spin-polarised): 27 to 81 s each on 4 vCPUs (AMD EPYC).", "PBEsol+U search for the lowest filling of the orbitals (40 atoms, 3 k-points, spin-polarised, light settings): 4.3 min on 4 vCPUs (AMD EPYC).", "HSE06 single point, out of memory, 2 runs (80 atoms, 4 k-points, spin-polarised, cell with vacuum): 15 to 36 s each on 16 vCPUs (Intel Xeon).", "Together these used 384 vCPU-hours.", "These runs were for 6 cuts of its faces together."]}}